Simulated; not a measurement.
{"formula": "Ag3ZrF7", "space_group": "Cm", "property": "spontaneous polarisation and its reversal", "method": {"name": "r²SCAN, by the Berry phase along a path from a relaxed non-polar structure, at 0 K", "program": "The DFT code, with our own scripts for that structure, the path, the branch and the barrier", "known_error": "In our tests on 22 ferroelectric phases, the polarisation at 0 K was typically 28% from the one measured at finite temperature and usually too high, by half or more in all five with barriers under 5 meV per atom. At worst it was 6.6 times the measured one in SrBi₂Ta₂O₉ and 3.5 times in Sn₂P₂S₆, or 1.9 and 2.3 times other published values, which we took up only after seeing those misses. No measurement tests the barrier or the field."}, "notes": ["The polarisation by this route is the change from the reference, a non-polar structure halfway to the reversed crystal, on the one branch that the Berry phase follows over 7 points of a path from there to the crystal, which are interpolated and not relaxed. It is the charge that this route carries, and one that moves other atoms, or turns whole molecules, can give another size or the opposite sign.", "The components add as vectors along the cell's oblique axes, and so aren't projections.", "The reference was relaxed with its symmetry held, and is given with its own axes, origin and order of sites.", "The shifts of the crystal's sites run from the reference to the crystal, and are measured from the mean of the F atoms.", "The ideal field comes from the path's steepest slope of the energy against the polarisation, with the whole crystal turning over at once. Real crystals switch at far lower fields, by moving the walls between domains, if they don't break down first.", "References were sought only in the crystal's primitive cell. An antipolar order that needs a larger cell wasn't tried, and could lie far lower, even below the crystal.", "Beside a near reference, a far one is taken for the top of the polar well only where a firm path with a low barrier leads to it.", "The remaining notes are on the crystal's structure and ground state.", "r²SCAN puts Cu's and Ag's filled d levels too high, so such a compound's gap is typically 1 to 2 eV too narrow, and can close."], "caution": "Some of these results are doubtful; see the notes after them.", "values": {"spontaneous_polarisation_μC_per_cm2": null, "switching_barrier_upper_bound_meV_per_atom": 103, "polar_well_depth_upper_bound_meV_per_atom": 76.0, "ideal_switching_field_upper_bound_MV_per_cm": 117, "polarisation_by_this_route_μC_per_cm2": 32.1, "its_components_along_the_axes_μC_per_cm2": {"a": -10.1, "c": -35.9}, "quanta_between_branches_μC_per_cm2": {"a": 77.5, "c": 62.9}, "shifts_along_the_polarisation_Å": {"Ag1": 0.95, "Ag2": 0.33, "Zr": 0.41, "F1": -0.71, "F2": -0.79, "F3": 0.08, "F4": 0.44, "F5": 0.27}, "reference_band_gap_eV": 1.31, "reference_energy_above_the_crystal_meV_per_atom": 97.5, "reference_structure": {"space_group": "C2/m", "cell": {"a": 8.466, "b": 7.378, "c": 6.607, "beta": 123.9}, "sites": [["Ag", "2a", 0, 0, 0], ["Ag", "4h", 0, 0.2966, 0.5], ["Zr", "2b", 0, 0.5, 0], ["F", "2c", 0, 0, 0.5], ["F", "4i", 0.3193, 0, 0.111], ["F", "8j", 0.1386, 0.2971, 0.2404]]}}, "structure": {"cell": {"a": 7.73, "b": 7.612, "c": 6.272, "beta": 119.99}, "sites": [["Ag", "2a", 0, 0, 0], ["Ag", "4b", 0.0103, 0.214, 0.6062], ["Zr", "2a", 0.5563, 0, 0.1073], ["F", "2a", 0.3392, 0, 0.2043], ["F", "2a", 0.6304, 0, 0.8292], ["F", "2a", 0.8697, 0, 0.2804], ["F", "4b", 0.1453, 0.2884, 0.338], ["F", "4b", 0.3651, 0.1892, 0.8626]], "relaxed_in": "r²SCAN", "starting_structure": "a calculated one from the Alexandria database"}, "ground_state": {"method": "r²SCAN", "program": "dft", "energy_above_hull_meV_per_atom": 15, "magnetic_order": "none"}, "notes_on_the_results": {"notes": ["The polarisation is given as this route's and not as the crystal's, since another route gives a different one, and might be the easier if the paths were relaxed.", "The path has a hump, 61% of the way from the crystal to the reference. It may be far smaller or absent on a better path, and another route could be easier. Without the hump, the barrier would be the reference's own height.", "The path has a gap at every point that was calculated.", "The search went on to far references, which take a large shear, or a shift of over 1.2 Å for some atom or 0.56 Å as a root mean square. Their paths' values are printed only for comparison, since a real crystal may well not switch by so long a route.", "A far one, in space group C2/m, lies 76.0 meV per atom above the crystal, which is lower than any near one, and so sets the depth of the polar well. Its unrelaxed path's barrier is 83.7 meV per atom, and it carries 27.8 μC/cm².", "A far one, in space group P-1, lies 71.2 meV per atom above the crystal. Its unrelaxed path's barrier is 375 meV per atom, and it carries 48.9 μC/cm²."]}, "run_times": {"this_property": ["r²SCAN relaxation, 4 runs (11 atoms, 60 k-points): from 8 s (2 steps) to 21 s (14 steps) on 4 vCPUs, summing to 59 s.", "r²SCAN relaxation, 2 runs (11 atoms): 7 s (60 k-points, 2 steps) and 32 s (72 k-points, 14 steps) on 16 vCPUs (Intel Xeon).", "r²SCAN single point, 2 runs (11 atoms): 10 s (224 k-points) and 12 s (245 k-points) on 4 vCPUs (AMD EPYC).", "r²SCAN single point (11 atoms, 280 k-points): 14 s on 16 vCPUs (Intel Xeon).", "r²SCAN single point with band energies, 3 runs (11 atoms, 60 k-points): from 5 s (bands at 118 k-points) to 9 s (bands at 212 k-points) on 16 vCPUs, summing to 22 s.", "r²SCAN single point with band energies, 4 runs (11 atoms, 60 k-points): from 5 s (bands at 5 k-points) to 9 s (bands at 29 k-points) on 4 vCPUs (AMD EPYC), summing to 29 s.", "r²SCAN single point with Berry-phase polarisation, 17 runs (11 atoms): from 15 s (6×6×6 k-mesh) to 60 s (252 k-points) on 4 vCPUs, summing to 6.8 min.", "r²SCAN single point with Berry-phase polarisation, 10 runs (11 atoms, 6×6×6 k-mesh): 8 to 20 s each on 16 vCPUs, summing to 2.4 min.", "The learned potential PET-OMat, screening of polarisation-switching paths (11 atoms, 2 paths): 15 s on 4 vCPUs (AMD EPYC).", "Together these used 94 vCPU-minutes."]}}